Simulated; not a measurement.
{"formula": "ScCo2Si3", "space_group": "C2/m", "property": "orbital make-up of the electronic states", "method": {"name": "r²SCAN, with Löwdin's projections of the states", "program": "our DFT code", "known_error": "In our tests on 61 crystals, our DFT code and VASP agreed within 0.05 eV on a centre and 1 point on a share nine times in ten, but another choice of orbitals often changes a share by 10 to 60% of itself, and typically moves a centre by 0.1 eV, or by 0.3 for an early metal's d and 0.7 for a metal's p."}, "notes": ["Our DFT code projects the states on free atoms' orbitals, made orthogonal by Löwdin's method, and our own script averages over energy, so counts and shares are approximate.", "A shell's centre is the mean energy of the middle 80% of its filled states, over all its element's atoms, and its marks are the means around their 10% and 90% points. Its count includes its share of the bonds, so a formally empty shell has one too.", "Energies are from the Fermi level, and states are counted down to −12 eV, or −17 for Sc 3d and Si 3p. A shell may have gaps between its marks, so its centre is a mean and needn't be a level. Weight in a distant band can pull a mark far out, and the centre too.", "Densities of states are of both spins, and are converged to about 5%, except beside narrow peaks and in dips. Those at the Fermi level are averaged over about 0.1 eV, so beside a steep edge they take in its tail.", "The rest of the states lies in shells that aren't named, such as most elements' outer s, or in no orbital, as between the atoms. Most metals' empty p shells aren't projected on, so their neighbours' counts and shares take in part of that weight.", "The d shell of Sc is wide enough to take in part of the neighbours' states, so its weight in the filled states and at the Fermi level can be too high.", "The remaining notes are on the crystal's structure and ground state.", "r²SCAN puts the magnetic metals Cr, Fe and Co too low in energy beside many of their compounds, so one that has been made can seem unstable, most of all where that element is among its competing phases."], "values": {"filled_shells": {"Sc 3d": {"electrons_per_atom": 1.9, "centre_eV": -2.38, "lower_mark_eV": -6.8, "upper_mark_eV": -0.4}, "Co 3d": {"electrons_per_atom": 8.1, "centre_eV": -2.1, "lower_mark_eV": -4.3, "upper_mark_eV": -0.8}, "Si 3p": {"electrons_per_atom": 2.9, "centre_eV": -4.49, "lower_mark_eV": -9.2, "upper_mark_eV": -1.3}}, "states_at_the_fermi_level_per_eV_per_atom": 0.28, "mean_states_per_eV_per_atom_in_ranges_from_the_fermi_level": {"−1.5 to 0 eV": 0.81, "−0.3 to 0 eV": 0.48, "0 to 0.3 eV": 0.28, "0 to 1.5 eV": 0.33}, "shares_at_the_fermi_level_percent": {"Co 3d": 43, "Sc 3d": 23, "Si 3p": 21, "the rest": 13}, "states_at_the_fermi_level_per_eV_per_atom_of_its_element": {"Sc 3d": 0.37, "Co 3d": 0.36, "Si 3p": 0.12}}, "structure": {"cell": {"a": 14.921, "b": 3.654, "c": 8.958, "beta": 103.96}, "sites": [["Sc", "2a", 0, 0, 0], ["Sc", "4i", 0.1467, 0, 0.6987], ["Co", "4i", 0.2088, 0, 0.0855], ["Co", "4i", 0.3552, 0, 0.5579], ["Co", "4i", 0.4955, 0, 0.2369], ["Si", "2d", 0, 0.5, 0.5], ["Si", "4i", 0.053, 0, 0.3599], ["Si", "4i", 0.2262, 0, 0.3686], ["Si", "4i", 0.3581, 0, 0.0729], ["Si", "4i", 0.3595, 0, 0.8113]], "relaxed_in": "r²SCAN", "starting_structure": "a calculated one from the Alexandria database"}, "ground_state": {"method": "r²SCAN", "program": "our DFT code", "energy_above_hull_meV_per_atom": 54, "magnetic_order": "none"}, "notes_on_the_results": {"notes": ["Within 1.5 eV of the Fermi level the density of states, per eV and atom and averaged over about 0.1 eV, is highest (1.85) at the lower end of that range. Within 1.5 eV of the Fermi level it is lowest (0.20) at +1.45 eV."]}, "run_times": {"this_property": ["Our DFT code, r²SCAN single point with density of states (18 atoms, 400 k-points, 2,888-point k-mesh for the density of states): 3.8 min on 16 vCPUs (Intel Xeon)."]}}